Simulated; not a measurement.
{"material": "amorphous Zn₀.₉Y₀.₁O₁.₀₅ on 4H-SiC", "family": "amorphous insulators on GaN and silicon carbide", "design": {"channel": "4H-SiC", "host": "Zn", "guest": "Y", "share": 0.1, "nitrogen": 0}, "what": "one periodic stack of amorphous Zn₀.₉Y₀.₁O₁.₀₅ and 4H-SiC(0001), with two interfaces", "formula": "Y6Zn55C120H24O76Si120", "method": "Quenched from the melt with the learned potential PET-MAD, and partly relaxed in r²SCAN with the channel's inner planes held. The barriers use this stack's line-up, HSE06 edges for the channel, and dielectric-dependent PBE0 edges for the vibrating glass. The channel is two mirrored halves, whose backs are capped with hydrogen and face each other across a gap.", "check_against_measurements": {"summary": "Barriers for holes were compared with 18 photoemission values from three groups, mostly of simple oxides on GaN. A change of insulator within one group's values was 0.63 eV off, against 1.03 eV for predicting no change, but among the metal oxides alone it was hardly better than predicting no change. Barriers for electrons failed the same check (1.6 eV off, no better than no change), and oxynitrides, the interface's own dipole and the other properties are unchecked.", "properties": {"barrier for holes": {"bar": "missed, with an error in a change of 0.63 eV, where 0.5 was allowed and predicting no change gives 1.03", "least_change_taken_as_resolved": "0.65 eV"}}, "failed": {"barrier for electrons": "an error in a change of 1.63 eV, against a bar of 0.50 and 1.60 for predicting no change"}}, "known_limit": "Against 12 measured cases on GaN and SiC, ten of this method's conduction edges were within about 0.8 eV, as often high as low. MgO's was about 3 eV too low, and that of an oxide of Al and Ti 1.5 eV too high. So a change in the barrier for electrons between insulators was no better than predicting none.", "caveats": ["By our own rule, a cell is partly crystallised if its cations' strongest Bragg peak is over half a perfect crystal's. Glassy ones have 0.15 to 0.4 of it, and some lie between.", "The hybrid's gaps of these glasses can miss those of real films by about 2 eV either way. Silica's is 9.9 eV against a measured 8.9 (Afanas'ev and Stesmans, 2000), and MgO's barriers on GaN are 2.3 eV for holes and 0.1 for electrons, against a measured 1.2 and 2.8 (Supardan and colleagues, 2019)."], "quench_ps": 14.7, "partly_crystallised": false, "strongest_bragg_peak_of_the_cations": 0.212, "barriers_ev": {"electrons": -1.757, "holes": 1.833}, "r2scan_gap_at_one_k_point_ev": 1.126, "largest_force_left_ev_angstrom": 0.037, "structure_from_learned_potential": {"lattice_angstrom": [[9.228, 5.328, 0.0], [-9.228, 5.328, 0.0], [0.0, 0.0, 47.278]], "sites_fractional": [["Si", 0.0024, 0.5056, 0.5798], ["Si", 0.1668, 0.8389, 0.5793], ["Si", 0.0044, 0.0064, 0.581], ["Si", 0.1699, 0.3397, 0.5795], ["Si", 0.3358, 0.6769, 0.5786], ["Si", 0.3355, 0.1734, 0.5803], ["Si", 0.501, 0.5058, 0.5789], ["Si", 0.6697, 0.8386, 0.5813], ["Si", 0.5062, 0.0064, 0.579], ["Si", 0.6654, 0.335, 0.579], ["Si", 0.8362, 0.6731, 0.5791], ["Si", 0.8381, 0.1732, 0.5798], ["C", 0.167, 0.6724, 0.5661], ["C", 0.3362, 0.0058, 0.567], ["C", 0.1695, 0.1718, 0.5668], ["C", 0.3347, 0.5072, 0.566], ["C", 0.5047, 0.8395, 0.5662], ["C", 0.5002, 0.3372, 0.5662], ["C", 0.6687, 0.6722, 0.5666], ["C", 0.8367, 0.0047, 0.5672], ["C", 0.6708, 0.1717, 0.5659], ["C", 0.8339, 0.5033, 0.5666], ["C", 0.0021, 0.8398, 0.5662], ["C", 0.0032, 0.3393, 0.5665], ["Si", 0.1664, 0.6675, 0.5263], ["Si", 0.3337, 0.0011, 0.5266], ["Si", 0.1669, 0.1672, 0.5267], ["Si", 0.3333, 0.5011, 0.5263], ["Si", 0.5014, 0.8344, 0.5264], ["Si", 0.4996, 0.3336, 0.5263], ["Si", 0.667, 0.668, 0.5266], ["Si", 0.8339, 0.0005, 0.527], ["Si", 0.6673, 0.1673, 0.5262], ["Si", 0.8333, 0.5004, 0.5265], ["Si", 0.0003, 0.8347, 0.5264], ["Si", 0.0005, 0.3342, 0.5265], ["C", 0.1667, 0.5, 0.5132], ["C", 0.3333, 0.8333, 0.5132], ["C", 0.1667, 1.0, 0.5132], ["C", 0.3333, 0.3333, 0.5132], ["C", 0.5, 0.6667, 0.5132], ["C", 0.5, 0.1667, 0.5132], ["C", 0.6667, 0.5, 0.5132], ["C", 0.8333, 0.8333, 0.5132], ["C", 0.6667, 1.0, 0.5132], ["C", 0.8333, 0.3333, 0.5132], ["C", 0.0, 0.6667, 0.5132], ["C", 0.0, 0.1667, 0.5132], ["Si", 0.1667, 0.5, 0.4731], ["Si", 0.3333, 0.8333, 0.4731], ["Si", 0.1667, 1.0, 0.4731], ["Si", 0.3333, 0.3333, 0.4731], ["Si", 0.5, 0.6667, 0.4731], ["Si", 0.5, 0.1667, 0.4731], ["Si", 0.6667, 0.5, 0.4731], ["Si", 0.8333, 0.8333, 0.4731], ["Si", 0.6667, 1.0, 0.4731], ["Si", 0.8333, 0.3333, 0.4731], ["Si", 0.0, 0.6667, 0.4731], ["Si", 0.0, 0.1667, 0.4731], ["C", 0.1667, 0.6667, 0.4598], ["C", 0.3333, 0.0, 0.4598], ["C", 0.1667, 0.1667, 0.4598], ["C", 0.3333, 0.5, 0.4598], ["C", 0.5, 0.8333, 0.4598], ["C", 0.5, 0.3333, 0.4598], ["C", 0.6667, 0.6667, 0.4598], ["C", 0.8333, 0.0, 0.4598], ["C", 0.6667, 0.1667, 0.4598], ["C", 0.8333, 0.5, 0.4598], ["C", 0.0, 0.8333, 0.4598], ["C", 0.0, 0.3333, 0.4598], ["Si", 0.1667, 0.6667, 0.4199], ["Si", 0.3333, 0.0, 0.4199], ["Si", 0.1667, 0.1667, 0.4199], ["Si", 0.3333, 0.5, 0.4199], ["Si", 0.5, 0.8333, 0.4199], ["Si", 0.5, 0.3333, 0.4199], ["Si", 0.6667, 0.6667, 0.4199], ["Si", 0.8333, 0.0, 0.4199], ["Si", 0.6667, 0.1667, 0.4199], ["Si", 0.8333, 0.5, 0.4199], ["Si", 0.0, 0.8333, 0.4199], ["Si", 0.0, 0.3333, 0.4199], ["C", 1.0, 0.5, 0.4067], ["C", 0.1667, 0.8333, 0.4067], ["C", 0.0, 0.0, 0.4067], ["C", 0.1667, 0.3333, 0.4067], ["C", 0.3333, 0.6667, 0.4067], ["C", 0.3333, 0.1667, 0.4067], ["C", 0.5, 0.5, 0.4067], ["C", 0.6667, 0.8333, 0.4067], ["C", 0.5, 1.0, 0.4067], ["C", 0.6667, 0.3333, 0.4067], ["C", 0.8333, 0.6667, 0.4067], ["C", 0.8333, 0.1667, 0.4067], ["Si", 1.0, 0.5, 0.3666], ["Si", 0.1667, 0.8333, 0.3666], ["Si", 0.0, 0.0, 0.3666], ["Si", 0.1667, 0.3333, 0.3666], ["Si", 0.3333, 0.6667, 0.3666], ["Si", 0.3333, 0.1667, 0.3666], ["Si", 0.5, 0.5, 0.3666], ["Si", 0.6667, 0.8333, 0.3666], ["Si", 0.5, 1.0, 0.3666], ["Si", 0.6667, 0.3333, 0.3666], ["Si", 0.8333, 0.6667, 0.3666], ["Si", 0.8333, 0.1667, 0.3666], ["C", 0.1667, 0.6667, 0.3533], ["C", 0.3333, 0.0, 0.3533], ["C", 0.1667, 0.1667, 0.3533], ["C", 0.3333, 0.5, 0.3533], ["C", 0.5, 0.8333, 0.3533], ["C", 0.5, 0.3333, 0.3533], ["C", 0.6667, 0.6667, 0.3533], ["C", 0.8333, 0.0, 0.3533], ["C", 0.6667, 0.1667, 0.3533], ["C", 0.8333, 0.5, 0.3533], ["C", 0.0, 0.8333, 0.3533], ["C", 0.0, 0.3333, 0.3533], ["H", 0.1667, 0.6667, 0.3306], ["H", 0.3333, 0.0, 0.3306], ["H", 0.1667, 0.1667, 0.3306], ["H", 0.3333, 0.5, 0.3306], ["H", 0.5, 0.8333, 0.3306], ["H", 0.5, 0.3333, 0.3306], ["H", 0.6667, 0.6667, 0.3306], ["H", 0.8333, 0.0, 0.3306], ["H", 0.6667, 0.1667, 0.3306], ["H", 0.8333, 0.5, 0.3306], ["H", 0.0, 0.8333, 0.3306], ["H", 0.0, 0.3333, 0.3306], ["Si", 0.0005, 0.4965, 0.9997], ["Si", 0.1701, 0.8333, 0.9992], ["Si", 0.001, 0.9987, 0.9999], ["Si", 0.169, 0.3348, 0.0002], ["Si", 0.3343, 0.668, 0.9999], ["Si", 0.334, 0.1662, 0.0007], ["Si", 0.5032, 0.499, 0.0012], ["Si", 0.6651, 0.8288, 0.9985], ["Si", 0.5025, 0.0038, 0.9987], ["Si", 0.6721, 0.3366, 0.9999], ["Si", 0.8349, 0.6668, 0.0001], ["Si", 0.8348, 0.162, 0.9981], ["C", 0.1664, 0.6654, 0.013], ["C", 0.3349, 0.9995, 0.013], ["C", 0.1671, 0.1666, 0.0132], ["C", 0.3355, 0.5014, 0.0134], ["C", 0.5017, 0.8358, 0.0122], ["C", 0.5027, 0.3318, 0.0135], ["C", 0.6687, 0.6667, 0.0135], ["C", 0.8327, 0.9966, 0.0124], ["C", 0.6702, 0.1675, 0.0121], ["C", 0.8361, 0.501, 0.0135], ["C", 0.0032, 0.8335, 0.0127], ["C", 0.9996, 0.3299, 0.0127], ["Si", 0.1664, 0.6664, 0.053], ["Si", 0.3336, 0.9996, 0.0531], ["Si", 0.1664, 0.1665, 0.0532], ["Si", 0.3335, 0.5005, 0.0533], ["Si", 0.5005, 0.8341, 0.0527], ["Si", 0.5007, 0.333, 0.0534], ["Si", 0.6672, 0.6671, 0.0533], ["Si", 0.8329, 0.9995, 0.0527], ["Si", 0.6674, 0.1667, 0.0527], ["Si", 0.8338, 0.5002, 0.0532], ["Si", 0.0006, 0.8332, 0.053], ["Si", 0.9994, 0.3325, 0.0529], ["C", 0.1667, 0.5, 0.0665], ["C", 0.3333, 0.8333, 0.0665], ["C", 0.1667, 1.0, 0.0665], ["C", 0.3333, 0.3333, 0.0665], ["C", 0.5, 0.6667, 0.0665], ["C", 0.5, 0.1667, 0.0665], ["C", 0.6667, 0.5, 0.0665], ["C", 0.8333, 0.8333, 0.0665], ["C", 0.6667, 1.0, 0.0665], ["C", 0.8333, 0.3333, 0.0665], ["C", 0.0, 0.6667, 0.0665], ["C", 0.0, 0.1667, 0.0665], ["Si", 0.1667, 0.5, 0.1065], ["Si", 0.3333, 0.8333, 0.1065], ["Si", 0.1667, 1.0, 0.1065], ["Si", 0.3333, 0.3333, 0.1065], ["Si", 0.5, 0.6667, 0.1065], ["Si", 0.5, 0.1667, 0.1065], ["Si", 0.6667, 0.5, 0.1065], ["Si", 0.8333, 0.8333, 0.1065], ["Si", 0.6667, 1.0, 0.1065], ["Si", 0.8333, 0.3333, 0.1065], ["Si", 0.0, 0.6667, 0.1065], ["Si", 0.0, 0.1667, 0.1065], ["C", 0.1667, 0.6667, 0.1199], ["C", 0.3333, 0.0, 0.1199], ["C", 0.1667, 0.1667, 0.1199], ["C", 0.3333, 0.5, 0.1199], ["C", 0.5, 0.8333, 0.1199], ["C", 0.5, 0.3333, 0.1199], ["C", 0.6667, 0.6667, 0.1199], ["C", 0.8333, 0.0, 0.1199], ["C", 0.6667, 0.1667, 0.1199], ["C", 0.8333, 0.5, 0.1199], ["C", 0.0, 0.8333, 0.1199], ["C", 0.0, 0.3333, 0.1199], ["Si", 0.1667, 0.6667, 0.1598], ["Si", 0.3333, 0.0, 0.1598], ["Si", 0.1667, 0.1667, 0.1598], ["Si", 0.3333, 0.5, 0.1598], ["Si", 0.5, 0.8333, 0.1598], ["Si", 0.5, 0.3333, 0.1598], ["Si", 0.6667, 0.6667, 0.1598], ["Si", 0.8333, 0.0, 0.1598], ["Si", 0.6667, 0.1667, 0.1598], ["Si", 0.8333, 0.5, 0.1598], ["Si", 0.0, 0.8333, 0.1598], ["Si", 0.0, 0.3333, 0.1598], ["C", 1.0, 0.5, 0.173], ["C", 0.1667, 0.8333, 0.173], ["C", 0.0, 0.0, 0.173], ["C", 0.1667, 0.3333, 0.173], ["C", 0.3333, 0.6667, 0.173], ["C", 0.3333, 0.1667, 0.173], ["C", 0.5, 0.5, 0.173], ["C", 0.6667, 0.8333, 0.173], ["C", 0.5, 1.0, 0.173], ["C", 0.6667, 0.3333, 0.173], ["C", 0.8333, 0.6667, 0.173], ["C", 0.8333, 0.1667, 0.173], ["Si", 1.0, 0.5, 0.213], ["Si", 0.1667, 0.8333, 0.213], ["Si", 0.0, 0.0, 0.213], ["Si", 0.1667, 0.3333, 0.213], ["Si", 0.3333, 0.6667, 0.213], ["Si", 0.3333, 0.1667, 0.213], ["Si", 0.5, 0.5, 0.213], ["Si", 0.6667, 0.8333, 0.213], ["Si", 0.5, 1.0, 0.213], ["Si", 0.6667, 0.3333, 0.213], ["Si", 0.8333, 0.6667, 0.213], ["Si", 0.8333, 0.1667, 0.213], ["C", 0.1667, 0.6667, 0.2264], ["C", 0.3333, 0.0, 0.2264], ["C", 0.1667, 0.1667, 0.2264], ["C", 0.3333, 0.5, 0.2264], ["C", 0.5, 0.8333, 0.2264], ["C", 0.5, 0.3333, 0.2264], ["C", 0.6667, 0.6667, 0.2264], ["C", 0.8333, 0.0, 0.2264], ["C", 0.6667, 0.1667, 0.2264], ["C", 0.8333, 0.5, 0.2264], ["C", 0.0, 0.8333, 0.2264], ["C", 0.0, 0.3333, 0.2264], ["H", 0.1667, 0.6667, 0.249], ["H", 0.3333, 0.0, 0.249], ["H", 0.1667, 0.1667, 0.249], ["H", 0.3333, 0.5, 0.249], ["H", 0.5, 0.8333, 0.249], ["H", 0.5, 0.3333, 0.249], ["H", 0.6667, 0.6667, 0.249], ["H", 0.8333, 0.0, 0.249], ["H", 0.6667, 0.1667, 0.249], ["H", 0.8333, 0.5, 0.249], ["H", 0.0, 0.8333, 0.249], ["H", 0.0, 0.3333, 0.249], ["Zn", 0.4166, 0.2211, 0.8415], ["O", 0.179, 0.3401, 0.9654], ["O", 0.2751, 0.0952, 0.7517], ["Zn", 0.9024, 0.6809, 0.8827], ["Zn", 0.9822, 0.8333, 0.6392], ["O", 0.4195, 0.3857, 0.7644], ["O", 0.7266, 0.4969, 0.8644], ["Zn", 0.7313, 0.081, 0.7004], ["O", 0.8312, 0.7787, 0.8318], ["Zn", 0.56, 0.803, 0.7627], ["O", 0.3339, 0.67, 0.9651], ["Zn", 0.5113, 0.7604, 0.8296], ["Y", 0.6658, 0.5556, 0.9329], ["O", 0.4504, 0.5441, 0.9145], ["O", 0.3405, 0.7859, 0.8386], ["O", 0.8438, 0.1808, 0.6144], ["Y", 0.8096, 0.3859, 0.7428], ["O", 0.7471, 0.2112, 0.7729], ["O", 0.2705, 0.8147, 0.7224], ["Zn", 0.3351, 0.8192, 0.7985], ["O", 0.1816, 0.501, 0.6622], ["Zn", 0.9707, 0.9476, 0.695], ["Zn", 0.4006, 0.1993, 0.7851], ["Zn", 0.9875, 0.3596, 0.8255], ["O", 0.6715, 0.8436, 0.616], ["O", 0.8879, 0.2336, 0.7216], ["Zn", 0.0094, 0.6661, 0.9478], ["O", 0.4917, 0.5042, 0.6132], ["Zn", 0.2768, 0.442, 0.8427], ["Zn", 0.8207, 0.5035, 0.633], ["O", 0.8235, 0.3603, 0.6618], ["O", 0.5216, 0.1577, 0.7155], ["Zn", 0.0997, 0.1712, 0.808], ["O", 0.4978, 0.0146, 0.9635], ["O", 0.9932, 0.4884, 0.9651], ["O", 0.5312, 0.3216, 0.9159], ["Zn", 0.3499, 0.8377, 0.9445], ["Zn", 0.5996, 0.5124, 0.7882], ["Y", 0.1708, 0.6848, 0.6472], ["Zn", 0.2602, 0.9111, 0.7561], ["Zn", 0.5008, 0.1886, 0.9468], ["O", 0.8377, 0.6663, 0.9654], ["O", 0.8488, 0.8666, 0.664], ["O", 0.8025, 0.2842, 0.9028], ["Zn", 0.3502, 0.5173, 0.685], ["Y", 0.071, 0.9, 0.8284], ["O", 0.3376, 0.1763, 0.6161], ["Zn", 0.4597, 0.7063, 0.8967], ["Zn", 0.6465, 0.1017, 0.8074], ["O", 0.5677, 0.3376, 0.8116], ["Zn", 0.6869, 0.1849, 0.638], ["O", 0.462, 0.5632, 0.8174], ["O", 0.4848, 0.6722, 0.6618], ["O", 0.6492, 0.9634, 0.736], ["O", 0.3305, 0.1652, 0.966], ["Zn", 0.1713, 0.1694, 0.9481], ["Zn", 0.7774, 0.6594, 0.7422], ["Zn", 0.6386, 0.3028, 0.8849], ["Y", 0.3668, 0.2786, 0.7216], ["Zn", 0.788, 0.8591, 0.7993], ["O", 0.4933, 0.124, 0.8643], ["O", 0.8344, 0.0305, 0.8903], ["O", 0.3506, 0.6788, 0.7707], ["Zn", 0.1786, 0.2105, 0.6439], ["O", 0.3353, 0.6914, 0.6131], ["Zn", 0.7905, 0.8534, 0.868], ["O", 0.1144, 0.4614, 0.8631], ["Zn", 0.5186, 0.8567, 0.6433], ["O", 0.6322, 0.91, 0.8026], ["O", 0.5801, 0.7288, 0.8651], ["Zn", 0.494, 0.363, 0.6402], ["Zn", 0.7631, 0.4277, 0.8268], ["O", 0.1151, 0.1234, 0.7127], ["Zn", 0.3455, 0.0136, 0.6319], ["O", 0.68, 0.3436, 0.9647], ["O", 0.0081, 0.1881, 0.6638], ["Zn", 0.988, 0.4565, 0.8925], ["Zn", 0.8449, 0.0232, 0.6413], ["Zn", 0.582, 0.5487, 0.8512], ["O", 0.2528, 0.4452, 0.7197], ["O", 0.9338, 0.5755, 0.9126], ["O", 0.8346, 0.1529, 0.963], ["O", 0.1757, 0.3456, 0.6141], ["O", 0.5141, 0.0149, 0.6137], ["O", 0.6643, 0.8203, 0.964], ["Zn", 0.8412, 0.1077, 0.7568], ["Zn", 0.0658, 0.0152, 0.7494], ["O", 0.7857, 0.2332, 0.836], ["Zn", 0.6701, 0.6933, 0.6507], ["O", 0.6735, 0.0303, 0.6631], ["O", 0.387, 0.3677, 0.8606], ["O", 0.2521, 0.1197, 0.8149], ["O", 0.0221, 0.7256, 0.6708], ["Zn", 0.4076, 0.9736, 0.6983], ["O", 0.8446, 0.6784, 0.6135], ["O", 0.9522, 0.04, 0.7787], ["Zn", 0.9953, 0.6267, 0.782], ["O", 0.17, 0.2046, 0.9092], ["O", 0.0037, 0.0029, 0.9648], ["O", 0.6842, 0.4736, 0.7205], ["O", 0.655, 0.3268, 0.6137], ["O", 0.176, 0.8284, 0.9642], ["O", 0.0034, 0.5127, 0.6147], ["O", 0.3575, 0.8979, 0.6615], ["Zn", 0.2283, 0.6054, 0.7361], ["O", 0.1447, 0.8182, 0.7901], ["O", 0.0072, 0.0671, 0.8428], ["O", 0.7924, 0.5336, 0.7741], ["O", 0.9583, 0.8244, 0.7283], ["O", 0.9748, 0.5353, 0.8194], ["O", 0.1554, 0.3723, 0.8071], ["O", 0.3491, 0.3203, 0.6708], ["O", 0.6756, 0.712, 0.7692], ["Y", 0.8276, 0.9567, 0.9357], ["Zn", 0.9962, 0.3475, 0.6449], ["Zn", 0.7366, 0.439, 0.6856], ["Zn", 0.7812, 0.1517, 0.8718], ["Zn", 0.3337, 0.4906, 0.7826], ["Zn", 0.5609, 0.0796, 0.7498], ["O", 0.097, 0.7926, 0.8643], ["O", 0.0299, 0.5713, 0.7406], ["Zn", 0.3388, 0.5283, 0.632], ["Zn", 0.0588, 0.7273, 0.7113], ["Zn", 0.8361, 0.3196, 0.9447], ["Zn", 0.0687, 0.2775, 0.7024], ["Zn", 0.3693, 0.3402, 0.9009], ["Zn", 0.0519, 0.1343, 0.8789], ["O", 0.5071, 0.4976, 0.9669], ["O", 0.4504, 0.0231, 0.7846], ["O", 0.3845, 0.8258, 0.905], ["O", 0.1659, 0.8455, 0.6142], ["Zn", 0.3762, 0.9229, 0.8718], ["O", 0.0137, 0.0114, 0.6158], ["Zn", 0.3437, 0.5098, 0.9491], ["O", 0.6699, 0.5154, 0.6569], ["O", 0.8061, 0.7666, 0.9067], ["Zn", 0.1347, 0.6472, 0.8475]]}, "structure_after_r2scan": {"lattice_angstrom": [[9.228, 5.328, 0.0], [-9.228, 5.328, 0.0], [0.0, 0.0, 47.278]], "sites_fractional": [["Si", 0.999, 0.5021, 0.5801], ["Si", 0.1635, 0.8356, 0.5793], ["Si", 0.0016, 0.0042, 0.5804], ["Si", 0.1679, 0.3375, 0.5795], ["Si", 0.3331, 0.6745, 0.5789], ["Si", 0.3328, 0.1698, 0.5801], ["Si", 0.4992, 0.5032, 0.579], ["Si", 0.6669, 0.835, 0.581], ["Si", 0.5039, 0.0034, 0.5791], ["Si", 0.6623, 0.3312, 0.5791], ["Si", 0.8325, 0.6682, 0.579], ["Si", 0.8355, 0.1702, 0.58], ["C", 0.1643, 0.6694, 0.5664], ["C", 0.3337, 0.0025, 0.5672], ["C", 0.1675, 0.1698, 0.5668], ["C", 0.3331, 0.5053, 0.5663], ["C", 0.502, 0.8367, 0.5663], ["C", 0.4979, 0.3347, 0.5664], ["C", 0.6665, 0.6691, 0.5665], ["C", 0.8339, 0.002, 0.5673], ["C", 0.6685, 0.1688, 0.566], ["C", 0.8313, 0.4997, 0.5667], ["C", 0.999, 0.8365, 0.5663], ["C", 0.001, 0.3367, 0.5667], ["Si", 0.1659, 0.6668, 0.5264], ["Si", 0.3333, 0.0004, 0.5266], ["Si", 0.1668, 0.1671, 0.5266], ["Si", 0.3332, 0.501, 0.5264], ["Si", 0.5008, 0.8339, 0.5265], ["Si", 0.4993, 0.3333, 0.5264], ["Si", 0.6666, 0.6673, 0.5266], ["Si", 0.8333, 0.0, 0.5269], ["Si", 0.6672, 0.1669, 0.5263], ["Si", 0.8329, 0.4996, 0.5265], ["Si", 0.9997, 0.834, 0.5264], ["Si", 0.0001, 0.3339, 0.5266], ["C", 0.1667, 0.5, 0.5132], ["C", 0.3333, 0.8333, 0.5132], ["C", 0.1667, 1.0, 0.5132], ["C", 0.3333, 0.3333, 0.5132], ["C", 0.5, 0.6667, 0.5132], ["C", 0.5, 0.1667, 0.5132], ["C", 0.6667, 0.5, 0.5132], ["C", 0.8333, 0.8333, 0.5132], ["C", 0.6667, 1.0, 0.5132], ["C", 0.8333, 0.3333, 0.5132], ["C", 0.0, 0.6667, 0.5132], ["C", 0.0, 0.1667, 0.5132], ["Si", 0.1667, 0.5, 0.4731], ["Si", 0.3333, 0.8333, 0.4731], ["Si", 0.1667, 1.0, 0.4731], ["Si", 0.3333, 0.3333, 0.4731], ["Si", 0.5, 0.6667, 0.4731], ["Si", 0.5, 0.1667, 0.4731], ["Si", 0.6667, 0.5, 0.4731], ["Si", 0.8333, 0.8333, 0.4731], ["Si", 0.6667, 1.0, 0.4731], ["Si", 0.8333, 0.3333, 0.4731], ["Si", 0.0, 0.6667, 0.4731], ["Si", 0.0, 0.1667, 0.4731], ["C", 0.1667, 0.6667, 0.4598], ["C", 0.3333, 0.0, 0.4598], ["C", 0.1667, 0.1667, 0.4598], ["C", 0.3333, 0.5, 0.4598], ["C", 0.5, 0.8333, 0.4598], ["C", 0.5, 0.3333, 0.4598], ["C", 0.6667, 0.6667, 0.4598], ["C", 0.8333, 0.0, 0.4598], ["C", 0.6667, 0.1667, 0.4598], ["C", 0.8333, 0.5, 0.4598], ["C", 0.0, 0.8333, 0.4598], ["C", 0.0, 0.3333, 0.4598], ["Si", 0.1667, 0.6667, 0.4199], ["Si", 0.3333, 0.0, 0.4199], ["Si", 0.1667, 0.1667, 0.4199], ["Si", 0.3333, 0.5, 0.4199], ["Si", 0.5, 0.8333, 0.4199], ["Si", 0.5, 0.3333, 0.4199], ["Si", 0.6667, 0.6667, 0.4199], ["Si", 0.8333, 0.0, 0.4199], ["Si", 0.6667, 0.1667, 0.4199], ["Si", 0.8333, 0.5, 0.4199], ["Si", 0.0, 0.8333, 0.4199], ["Si", 0.0, 0.3333, 0.4199], ["C", 1.0, 0.5, 0.4067], ["C", 0.1667, 0.8333, 0.4067], ["C", 0.0, 0.0, 0.4067], ["C", 0.1667, 0.3333, 0.4067], ["C", 0.3333, 0.6667, 0.4067], ["C", 0.3333, 0.1667, 0.4067], ["C", 0.5, 0.5, 0.4067], ["C", 0.6667, 0.8333, 0.4067], ["C", 0.5, 1.0, 0.4067], ["C", 0.6667, 0.3333, 0.4067], ["C", 0.8333, 0.6667, 0.4067], ["C", 0.8333, 0.1667, 0.4067], ["Si", 1.0, 0.5, 0.3666], ["Si", 0.1667, 0.8333, 0.3666], ["Si", 0.0, 0.0, 0.3666], ["Si", 0.1667, 0.3333, 0.3666], ["Si", 0.3333, 0.6667, 0.3666], ["Si", 0.3333, 0.1667, 0.3666], ["Si", 0.5, 0.5, 0.3666], ["Si", 0.6667, 0.8333, 0.3666], ["Si", 0.5, 1.0, 0.3666], ["Si", 0.6667, 0.3333, 0.3666], ["Si", 0.8333, 0.6667, 0.3666], ["Si", 0.8333, 0.1667, 0.3666], ["C", 0.1667, 0.6667, 0.3533], ["C", 0.3333, 0.0, 0.3533], ["C", 0.1667, 0.1667, 0.3533], ["C", 0.3333, 0.5, 0.3533], ["C", 0.5, 0.8333, 0.3533], ["C", 0.5, 0.3333, 0.3533], ["C", 0.6667, 0.6667, 0.3533], ["C", 0.8333, 0.0, 0.3533], ["C", 0.6667, 0.1667, 0.3533], ["C", 0.8333, 0.5, 0.3533], ["C", 0.0, 0.8333, 0.3533], ["C", 0.0, 0.3333, 0.3533], ["H", 0.1667, 0.6667, 0.3306], ["H", 0.3333, 0.0, 0.3306], ["H", 0.1667, 0.1667, 0.3306], ["H", 0.3333, 0.5, 0.3306], ["H", 0.5, 0.8333, 0.3306], ["H", 0.5, 0.3333, 0.3306], ["H", 0.6667, 0.6667, 0.3306], ["H", 0.8333, 0.0, 0.3306], ["H", 0.6667, 0.1667, 0.3306], ["H", 0.8333, 0.5, 0.3306], ["H", 0.0, 0.8333, 0.3306], ["H", 0.0, 0.3333, 0.3306], ["Si", 0.9986, 0.4936, 0.0], ["Si", 0.1676, 0.8301, 0.9992], ["Si", 0.9988, 0.9956, 0.0003], ["Si", 0.1669, 0.3318, 0.0003], ["Si", 0.3324, 0.6647, 0.0003], ["Si", 0.3319, 0.1637, 0.0009], ["Si", 0.5017, 0.4969, 0.0015], ["Si", 0.6631, 0.8266, 0.9991], ["Si", 0.5001, 1.0, 0.999], ["Si", 0.6696, 0.3341, 0.0002], ["Si", 0.8328, 0.6641, 0.0001], ["Si", 0.8331, 0.1592, 0.9985], ["C", 0.1651, 0.663, 0.013], ["C", 0.333, 0.997, 0.013], ["C", 0.1652, 0.164, 0.0134], ["C", 0.3338, 0.4987, 0.0135], ["C", 0.4996, 0.8329, 0.0125], ["C", 0.5007, 0.3296, 0.0137], ["C", 0.6673, 0.6645, 0.0137], ["C", 0.8312, 0.9944, 0.0128], ["C", 0.6683, 0.1651, 0.0121], ["C", 0.8344, 0.4988, 0.0135], ["C", 0.0011, 0.8307, 0.0127], ["C", 0.9982, 0.3276, 0.0129], ["Si", 0.1661, 0.666, 0.053], ["Si", 0.3331, 0.999, 0.053], ["Si", 0.1661, 0.1661, 0.0533], ["Si", 0.3332, 0.4999, 0.0533], ["Si", 0.5, 0.8336, 0.0528], ["Si", 0.5004, 0.3325, 0.0534], ["Si", 0.6671, 0.6667, 0.0533], ["Si", 0.8327, 0.999, 0.0529], ["Si", 0.667, 0.1663, 0.0527], ["Si", 0.8334, 0.4998, 0.0532], ["Si", 0.0003, 0.8327, 0.053], ["Si", 0.9993, 0.332, 0.053], ["C", 0.1667, 0.5, 0.0665], ["C", 0.3333, 0.8333, 0.0665], ["C", 0.1667, 1.0, 0.0665], ["C", 0.3333, 0.3333, 0.0665], ["C", 0.5, 0.6667, 0.0665], ["C", 0.5, 0.1667, 0.0665], ["C", 0.6667, 0.5, 0.0665], ["C", 0.8333, 0.8333, 0.0665], ["C", 0.6667, 1.0, 0.0665], ["C", 0.8333, 0.3333, 0.0665], ["C", 0.0, 0.6667, 0.0665], ["C", 0.0, 0.1667, 0.0665], ["Si", 0.1667, 0.5, 0.1065], ["Si", 0.3333, 0.8333, 0.1065], ["Si", 0.1667, 1.0, 0.1065], ["Si", 0.3333, 0.3333, 0.1065], ["Si", 0.5, 0.6667, 0.1065], ["Si", 0.5, 0.1667, 0.1065], ["Si", 0.6667, 0.5, 0.1065], ["Si", 0.8333, 0.8333, 0.1065], ["Si", 0.6667, 1.0, 0.1065], ["Si", 0.8333, 0.3333, 0.1065], ["Si", 0.0, 0.6667, 0.1065], ["Si", 0.0, 0.1667, 0.1065], ["C", 0.1667, 0.6667, 0.1199], ["C", 0.3333, 0.0, 0.1199], ["C", 0.1667, 0.1667, 0.1199], ["C", 0.3333, 0.5, 0.1199], ["C", 0.5, 0.8333, 0.1199], ["C", 0.5, 0.3333, 0.1199], ["C", 0.6667, 0.6667, 0.1199], ["C", 0.8333, 0.0, 0.1199], ["C", 0.6667, 0.1667, 0.1199], ["C", 0.8333, 0.5, 0.1199], ["C", 0.0, 0.8333, 0.1199], ["C", 0.0, 0.3333, 0.1199], ["Si", 0.1667, 0.6667, 0.1598], ["Si", 0.3333, 0.0, 0.1598], ["Si", 0.1667, 0.1667, 0.1598], ["Si", 0.3333, 0.5, 0.1598], ["Si", 0.5, 0.8333, 0.1598], ["Si", 0.5, 0.3333, 0.1598], ["Si", 0.6667, 0.6667, 0.1598], ["Si", 0.8333, 0.0, 0.1598], ["Si", 0.6667, 0.1667, 0.1598], ["Si", 0.8333, 0.5, 0.1598], ["Si", 0.0, 0.8333, 0.1598], ["Si", 0.0, 0.3333, 0.1598], ["C", 1.0, 0.5, 0.173], ["C", 0.1667, 0.8333, 0.173], ["C", 0.0, 0.0, 0.173], ["C", 0.1667, 0.3333, 0.173], ["C", 0.3333, 0.6667, 0.173], ["C", 0.3333, 0.1667, 0.173], ["C", 0.5, 0.5, 0.173], ["C", 0.6667, 0.8333, 0.173], ["C", 0.5, 1.0, 0.173], ["C", 0.6667, 0.3333, 0.173], ["C", 0.8333, 0.6667, 0.173], ["C", 0.8333, 0.1667, 0.173], ["Si", 1.0, 0.5, 0.213], ["Si", 0.1667, 0.8333, 0.213], ["Si", 0.0, 0.0, 0.213], ["Si", 0.1667, 0.3333, 0.213], ["Si", 0.3333, 0.6667, 0.213], ["Si", 0.3333, 0.1667, 0.213], ["Si", 0.5, 0.5, 0.213], ["Si", 0.6667, 0.8333, 0.213], ["Si", 0.5, 1.0, 0.213], ["Si", 0.6667, 0.3333, 0.213], ["Si", 0.8333, 0.6667, 0.213], ["Si", 0.8333, 0.1667, 0.213], ["C", 0.1667, 0.6667, 0.2264], ["C", 0.3333, 0.0, 0.2264], ["C", 0.1667, 0.1667, 0.2264], ["C", 0.3333, 0.5, 0.2264], ["C", 0.5, 0.8333, 0.2264], ["C", 0.5, 0.3333, 0.2264], ["C", 0.6667, 0.6667, 0.2264], ["C", 0.8333, 0.0, 0.2264], ["C", 0.6667, 0.1667, 0.2264], ["C", 0.8333, 0.5, 0.2264], ["C", 0.0, 0.8333, 0.2264], ["C", 0.0, 0.3333, 0.2264], ["H", 0.1667, 0.6667, 0.249], ["H", 0.3333, 0.0, 0.249], ["H", 0.1667, 0.1667, 0.249], ["H", 0.3333, 0.5, 0.249], ["H", 0.5, 0.8333, 0.249], ["H", 0.5, 0.3333, 0.249], ["H", 0.6667, 0.6667, 0.249], ["H", 0.8333, 0.0, 0.249], ["H", 0.6667, 0.1667, 0.249], ["H", 0.8333, 0.5, 0.249], ["H", 0.0, 0.8333, 0.249], ["H", 0.0, 0.3333, 0.249], ["Zn", 0.3954, 0.187, 0.8414], ["O", 0.1754, 0.3342, 0.9656], ["O", 0.265, 0.0604, 0.7493], ["Zn", 0.8861, 0.6527, 0.8829], ["Zn", 0.9768, 0.8305, 0.6363], ["O", 0.3891, 0.3431, 0.7658], ["O", 0.7087, 0.4665, 0.8638], ["Zn", 0.7012, 0.0427, 0.7016], ["O", 0.8092, 0.7382, 0.8314], ["Zn", 0.5352, 0.7493, 0.7626], ["O", 0.3311, 0.6634, 0.9655], ["Zn", 0.4906, 0.7291, 0.8304], ["Y", 0.6588, 0.5374, 0.9336], ["O", 0.4391, 0.524, 0.9143], ["O", 0.3197, 0.7542, 0.8386], ["O", 0.8407, 0.1761, 0.6147], ["Y", 0.7768, 0.3268, 0.7404], ["O", 0.7353, 0.1679, 0.7736], ["O", 0.2564, 0.7731, 0.7228], ["Zn", 0.3104, 0.7756, 0.798], ["O", 0.1701, 0.4968, 0.6632], ["Zn", 0.9672, 0.8864, 0.6931], ["Zn", 0.3776, 0.1542, 0.7846], ["Zn", 0.9651, 0.3231, 0.8252], ["O", 0.6659, 0.8348, 0.6158], ["O", 0.8723, 0.1877, 0.7225], ["Zn", 0.0039, 0.6581, 0.9478], ["O", 0.491, 0.5015, 0.6136], ["Zn", 0.2551, 0.4069, 0.8444], ["Zn", 0.8106, 0.4911, 0.6332], ["O", 0.8131, 0.3488, 0.6627], ["O", 0.5503, 0.1066, 0.7165], ["Zn", 0.0794, 0.1277, 0.8088], ["O", 0.4944, 0.0066, 0.9637], ["O", 0.9897, 0.483, 0.9654], ["O", 0.5205, 0.3043, 0.9164], ["Zn", 0.345, 0.829, 0.9449], ["Zn", 0.5794, 0.4614, 0.7862], ["Y", 0.1611, 0.679, 0.6473], ["Zn", 0.2403, 0.8739, 0.7554], ["Zn", 0.4956, 0.1771, 0.9475], ["O", 0.8332, 0.6615, 0.9652], ["O", 0.8406, 0.8493, 0.6624], ["O", 0.7845, 0.2615, 0.9035], ["Zn", 0.3299, 0.4893, 0.6833], ["Y", 0.0474, 0.8537, 0.8269], ["O", 0.3324, 0.1692, 0.6163], ["Zn", 0.4491, 0.6872, 0.8969], ["Zn", 0.6325, 0.0637, 0.8081], ["O", 0.5468, 0.298, 0.8113], ["Zn", 0.682, 0.1726, 0.6381], ["O", 0.4328, 0.5296, 0.8197], ["O", 0.4739, 0.6559, 0.6622], ["O", 0.6401, 0.9108, 0.7373], ["O", 0.3277, 0.1615, 0.9662], ["Zn", 0.1662, 0.1622, 0.9487], ["Zn", 0.7526, 0.6103, 0.7416], ["Zn", 0.6184, 0.2756, 0.8851], ["Y", 0.3386, 0.2574, 0.7213], ["Zn", 0.7639, 0.8142, 0.7987], ["O", 0.4737, 0.0941, 0.8652], ["O", 0.823, 0.0085, 0.8906], ["O", 0.3256, 0.634, 0.7709], ["Zn", 0.1712, 0.1949, 0.6414], ["O", 0.3303, 0.6883, 0.6137], ["Zn", 0.7799, 0.8304, 0.8676], ["O", 0.0927, 0.4277, 0.8636], ["Zn", 0.5112, 0.8439, 0.6426], ["O", 0.6125, 0.87, 0.8024], ["O", 0.569, 0.7062, 0.8653], ["Zn", 0.4866, 0.3533, 0.6395], ["Zn", 0.7426, 0.3916, 0.8271], ["O", 0.0952, 0.078, 0.7111], ["Zn", 0.342, 0.0055, 0.6318], ["O", 0.675, 0.3401, 0.9648], ["O", 0.006, 0.1805, 0.662], ["Zn", 0.9716, 0.4304, 0.8932], ["Zn", 0.8387, 0.0124, 0.6421], ["Zn", 0.5654, 0.5221, 0.8513], ["O", 0.2355, 0.4052, 0.719], ["O", 0.9234, 0.5537, 0.9134], ["O", 0.8319, 0.1471, 0.9634], ["O", 0.1747, 0.3436, 0.6142], ["O", 0.5107, 0.0092, 0.614], ["O", 0.6601, 0.8177, 0.9646], ["Zn", 0.8289, 0.0625, 0.7568], ["Zn", 0.0483, 0.9754, 0.7478], ["O", 0.765, 0.1988, 0.8367], ["Zn", 0.6598, 0.6805, 0.6483], ["O", 0.6683, 0.0137, 0.6627], ["O", 0.3703, 0.3347, 0.8611], ["O", 0.2318, 0.0757, 0.8149], ["O", 0.0289, 0.7393, 0.6734], ["Zn", 0.3978, 0.9338, 0.6996], ["O", 0.8371, 0.6672, 0.6136], ["O", 0.9384, 0.9937, 0.779], ["Zn", 0.9727, 0.5784, 0.7799], ["O", 0.1561, 0.1825, 0.9092], ["O", 0.9991, 0.9966, 0.9653], ["O", 0.6367, 0.416, 0.7211], ["O", 0.649, 0.3192, 0.614], ["O", 0.1711, 0.8226, 0.964], ["O", 0.9971, 0.5067, 0.6153], ["O", 0.3519, 0.8881, 0.6615], ["Zn", 0.2059, 0.5597, 0.7358], ["O", 0.1221, 0.7724, 0.7884], ["O", 0.9885, 0.0202, 0.8441], ["O", 0.77, 0.4813, 0.772], ["O", 0.9374, 0.7762, 0.7296], ["O", 0.9546, 0.4997, 0.819], ["O", 0.1309, 0.3266, 0.8088], ["O", 0.3387, 0.301, 0.6707], ["O", 0.6509, 0.6595, 0.7699], ["Y", 0.8228, 0.9469, 0.9366], ["Zn", 0.9924, 0.3403, 0.6442], ["Zn", 0.7046, 0.4074, 0.6856], ["Zn", 0.7621, 0.1259, 0.8735], ["Zn", 0.3116, 0.4505, 0.785], ["Zn", 0.5482, 0.0183, 0.7528], ["O", 0.0792, 0.7578, 0.8638], ["O", 0.005, 0.521, 0.7389], ["Zn", 0.334, 0.5245, 0.6314], ["Zn", 0.0423, 0.6825, 0.7122], ["Zn", 0.8301, 0.312, 0.9456], ["Zn", 0.0437, 0.2291, 0.7014], ["Zn", 0.3566, 0.3196, 0.9016], ["Zn", 0.0388, 0.1026, 0.8791], ["O", 0.505, 0.495, 0.9672], ["O", 0.4295, 0.9813, 0.7853], ["O", 0.3689, 0.8029, 0.9053], ["O", 0.159, 0.8406, 0.6146], ["Zn", 0.3528, 0.8923, 0.8716], ["O", 0.0115, 0.0101, 0.6154], ["Zn", 0.3402, 0.5032, 0.9495], ["O", 0.6618, 0.504, 0.6576], ["O", 0.796, 0.7437, 0.906], ["Zn", 0.1153, 0.6109, 0.8471]]}, "definitions": "The barrier for holes is the channel's valence edge less the insulator's, and that for electrons is the insulator's conduction edge less the channel's. By our own rule, the glass's valence edge passes over one filled level for every 20 anions, which in oxides usually puts it 0.2 to 0.7 eV under the highest, and with nitrogen can put it further. Its conduction edge passes over up to as many empty levels that are spread over fewer than ten atoms.", "run_times": ["r²SCAN and HSE06 on the channel's crystal (8 atoms): 8 s on 16 vCPUs (Intel Xeon).", "melt, quench and vibrations of the glass with PET-MAD, 6 runs (131 atoms): 2,338 to 2,551 s each on 4 vCPUs (AMD EPYC).", "r²SCAN relaxation of the glass in the DFT code, 6 runs (131 atoms): 335 to 768 s each on 16 vCPUs (Intel Xeon).", "levels of the glass in the DFT code, once with HSE06 and twice with dielectric-dependent PBE0, 6 runs (131 atoms): 613 to 1,417 s each on 16 vCPUs (AMD EPYC, Intel Xeon).", "melt and quench of the insulator on the channel with PET-MAD, 10 runs (305 atoms): 718 to 2,008 s each on 16 vCPUs (AMD EPYC, Intel Xeon).", "r²SCAN relaxation of the stack in the DFT code, 10 runs (401 atoms): 384 to 842 s each on 16 vCPUs (Intel Xeon)."]}